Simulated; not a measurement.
{"material": "amorphous Al₈₀P₂₀ oxide", "nominal_atomic_percent": {"Al": 29.63, "O": 62.96, "P": 7.41}, "how_its_cells_were_made": "The learned potential PET-MAD-S 1.6 cooled 6 melts of about 99 atoms (starting temperature 3200 to 3600 K) at 70 to 79 K/ps, with its pressure corrected to DFT's, to 45% of their starting temperature, and then to 300 K in a few ps. VASP, in r²SCAN+rVV10 without spin, then relaxed each glass's atoms and volume at 0 K. Springs kept the hot anions from pairing. So fast a quench leaves more disorder than a real glass has, and the composition may really crystallise or unmix.", "cell": "Number 3 of 6. One cell's values scatter about the glass's.", "atoms_in_the_cell": {"Al": 29, "O": 61, "P": 7}, "structure": {"method": "A learned potential's quench, last relaxed in r²SCAN+rVV10 by our DFT code.", "cubic_cell_side_angstrom": 10.289, "positions_angstrom": {"Al": [[7.88, 6.21, 3.16], [0.41, 7.15, 6.1], [5.24, 6.6, 7.75], [3.9, 8.34, 9.97], [8.86, 6.09, 8.54], [2.35, 4.26, 1.9], [0.86, 4.83, 9.96], [7.69, 7.63, 6.14], [8.58, 1.29, 2.45], [3.18, 7.09, 5.19], [7.21, 9.07, 2.63], [9.09, 6.88, 0.85], [5.8, 1.63, 1.71], [2.63, 3.36, 8.01], [5.05, 4.15, 3.22], [2.11, 4.33, 5.06], [0.74, 1.91, 1.19], [9.88, 3.37, 7.35], [0.61, 2.03, 4.6], [3.3, 2.12, 0.11], [4.75, 4.59, 6.06], [4.08, 5.16, 0.05], [5.95, 0.61, 9.21], [8.5, 1.4, 9.42], [7.02, 8.54, 9.08], [6.94, 3.53, 7.68], [3.66, 1.29, 3.84], [10.03, 4.28, 2.72], [0.82, 0.69, 8.58]], "O": [[8.64, 4.3, 4.01], [8.2, 9.33, 5.85], [7.66, 10.17, 9.2], [4.45, 6.46, 6.2], [8.72, 9.84, 3.43], [7.99, 3.04, 6.15], [5.35, 2.83, 6.72], [8.24, 4.92, 0.56], [3.23, 1.77, 7.46], [3.63, 10.06, 2.9], [2.49, 2.46, 1.63], [7.63, 2.04, 3.85], [3.88, 4.62, 4.44], [5.49, 9.16, 9.64], [3.05, 4.27, 6.64], [10.14, 6.17, 9.73], [3.64, 3.59, 9.44], [5.71, 8.87, 3.49], [10.06, 0.62, 5.19], [6.54, 5.12, 2.4], [5.86, 4.82, 10.23], [4.32, 6.66, 9.28], [6.26, 4.02, 4.67], [4.44, 0.91, 5.36], [9.13, 6.8, 6.89], [10.1, 2.27, 2.98], [9.22, 1.57, 0.75], [4.5, 8.18, 1.41], [3.31, 8.96, 8.33], [1.26, 7.75, 7.51], [9.73, 1.76, 8.17], [7.0, 2.24, 8.92], [7.43, 6.87, 4.66], [5.97, 5.01, 7.43], [0.97, 0.15, 1.61], [1.65, 6.15, 5.36], [10.2, 8.23, 1.24], [3.55, 7.58, 3.57], [9.48, 5.93, 2.42], [0.49, 3.37, 5.8], [2.31, 5.38, 0.45], [7.7, 7.57, 1.95], [10.28, 8.4, 4.88], [0.44, 3.79, 1.06], [4.1, 4.59, 1.8], [1.75, 1.64, 9.71], [2.3, 2.17, 4.43], [4.86, 1.31, 0.24], [0.99, 3.97, 8.4], [7.04, 0.39, 1.86], [5.36, 0.51, 7.58], [8.58, 4.39, 8.09], [6.88, 2.97, 1.33], [2.25, 8.68, 0.37], [1.39, 4.45, 3.37], [4.88, 2.3, 3.01], [6.57, 7.77, 7.5], [2.85, 8.69, 5.87], [0.21, 9.72, 9.6], [8.0, 7.24, 9.61], [1.44, 10.2, 7.18]], "P": [[9.34, 9.61, 4.87], [7.64, 3.32, 4.68], [2.25, 8.9, 7.26], [6.89, 4.47, 0.98], [0.86, 9.24, 0.65], [4.57, 1.48, 6.75], [4.32, 8.67, 2.83]]}}, "density": {"method": "The volume that VASP's r²SCAN+rVV10 gave after the learned potential's quench.", "known_error": "It was 4% from the measured density (root mean square) in 45 oxide glasses and dense films.", "g_per_cm3": 3.01}, "thermal_conductivity": {"method": "Calculated by the harmonic theory of Allen and Feldman, in r²SCAN+rVV10 without spin, by our plane-wave PAW DFT code. That relaxed the cell's atoms again at its volume, to 0.003 eV/Å, and found its force constants by perturbation theory, at 500 eV and Γ. They were interpolated to 4×4×4 wavevectors, with the long-ranged forces of the Born charges. A mode's diffusivity sums its couplings to the others by the heat flux, and we gave that sum's delta function a Gaussian's standard deviation of 1.6 meV, which is four spacings of the lower half of the modes. The modes have Bose–Einstein statistics, and the structure is frozen at every temperature. Anharmonicity, the long free paths of sound waves, any electrons' heat and a film's interfaces are left out.", "known_error": "It usually reads low, and it failed its check on films. For about 55 bulk oxide glasses at room temperature, it gave a median 0.8 of the measured value, and 0.65 to 1.1 for eight in ten. About a quarter of those were measured as diffusivities, which we multiplied by our own heat capacities. For 19 oxide and nitride films the median was 0.8 too, but that range was 0.5 to 1.6, and it predicted the changes between one laboratory's films no better than assuming none. In–Zn and In–Ga–Zn oxides read 0.45 to 0.75, and no oxide of Hf or Zr could be checked. Other temperatures are nearly unchecked, and the cold values can be much lower still, as Si₃N₄'s was at 100 K.", "at_300_k_w_per_m_k": 1.22, "along_x_y_and_z_at_300_k_w_per_m_k": [1.28, 1.12, 1.25], "by_temperature_w_per_m_k": {"100 K": 0.484, "150 K": 0.751, "200 K": 0.956, "250 K": 1.11, "300 K": 1.22, "400 K": 1.36, "500 K": 1.45, "600 K": 1.5}}, "dielectric_response": {"method": "Perturbation theory in r²SCAN+rVV10 by our DFT code, on a shifted 2×2×2 mesh, with the ions' part from the harmonic modes at Γ. One soft mode can dominate that part in a cell.", "known_error": "These weren't themselves checked against measurements. In 356 oxide cells both constants were a median 2% above those of a method in VASP, whose static constant erred by about 25% against measured oxides. That one was 1.6 to 1.8 times too high for five of nine films with much La or Zr, and only 0.4 to 0.6 of the four highest measured constants, those of Nb₂O₅, SrTa₂O₆, LaLuO₃ and a bismuth borate.", "electronic_dielectric_constant": 2.64, "static_dielectric_constant": 7.19, "mean_born_charges_e": {"Al": 2.8, "O": -1.73, "P": 3.48}}, "run_times": ["r²SCAN+rVV10 relaxation, perturbation theory with a field and Allen–Feldman sums in our DFT code (97 atoms): 305 s on 16 vCPUs (AMD EPYC)."]}